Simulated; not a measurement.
{"material": "amorphous Hf₈₂La₁₈ oxynitride with 32% N", "family": "amorphous high-κ oxides", "design": {"base": "Hf", "second": "La", "second_percent": 18, "third": null, "third_percent": 0, "fourth": null, "fourth_percent": 0, "nitrogen": 32}, "nominal_atomic_percent": {"Hf": 30.98, "La": 6.8, "N": 19.91, "O": 42.31}, "method": "One cell of this glass, which learned potentials quenched from the melt and DFT then relaxed. One cell's values scatter about the glass's. Springs kept the hot anions from pairing. So fast a quench leaves more disorder than a real glass has, and the composition may really crystallise or unmix. VASP then calculated the cells in r²SCAN+rVV10 at one k-point, without spin. A cell counts as relaxed if no force is over 0.15 eV/Å. A learned potential proposes how the ions follow a strain or a field, and directions in which it slides are pinned. That can leave one cell's modulus a fifth too high. The moduli are Voigt's averages, an upper bound. Neighbours are counted within 1.32 times the cation's usual distance to its three nearest anions, and their means are over the cations. The mean bond length averages each kind of bond's median. The formation energy is from the elements' crystals and molecules, whose runs had their own cutoff and k-meshes, with no correction. The electrons' responses are plain r²SCAN's. The spectrum is of independent electrons on a finer mesh, with the empty bands raised by HSE06's shift. Tauc's line is fitted where α is 30,000 to 200,000 per cm, and no gap is given where it ends well below the cells' lowest transitions. The index is at 633 nm, from ε∞ in a finite field, with that spectrum's dispersion.", "check_against_measurements": {"summary": "Against measurements on dense films and bulk glasses of oxides and oxynitrides, this method's mean error, and its root-mean-square error in a change, were: density 1% low and 5% (45 cases); Young's modulus 18% low and 21% (29 cases); index 1% high and 3% (34 cases); dielectric constant κ 3% low and 37% (76 cases); Tauc gap 13% low and 23% (31 cases, and 1 with no value). Over amorphous materials of all sorts, they were 1% high and 2% for 50 bond lengths, and 1% high and 13% for 53 coordination numbers. No formation energy or thermal conductivity was compared.", "properties": {"density": {"bar": "met", "least_change_taken_as_resolved": "12%"}, "Young's modulus": {"bar": "missed, with an error in a change of 21% (23% among films), against a bar of 11% and 64% for predicting no change", "least_change_taken_as_resolved": "26%"}, "refractive index": {"bar": "missed, with an error in a change of 4.1% among films, against a bar of 3.5% and 19% for predicting no change", "least_change_taken_as_resolved": "7%"}, "dielectric constant κ": {"bar": "missed, with an error in a change of 37% (45% among films), against a bar of 15% and 90% for predicting no change", "least_change_taken_as_resolved": "57%"}, "Tauc gap": {"bar": "missed, with an error in a change of 23%, against a bar of 9% and 39% for predicting no change", "least_change_taken_as_resolved": "26%"}, "mean bond length": {"bar": "missed, with an error in a change of 2.7% among films, against a bar of 2% and 22% for predicting no change", "least_change_taken_as_resolved": "4%"}, "mean coordination number": {"bar": "missed, with an error in a change of 13% (15% among films), against a bar of 10% and 69% for predicting no change", "least_change_taken_as_resolved": "17%"}}}, "atoms_in_the_cell": {"Hf": 32, "La": 6, "N": 20, "O": 43}, "density_g_per_cm3": 9.615, "youngs_modulus_gpa": 177.462, "mean_coordination": 6.395, "mean_bond_length_angstrom": 2.225, "formation_energy_ev_per_atom": -3.087, "static_dielectric_constant": 26.414, "refractive_index": 2.388, "tauc_gap_ev": 3.244, "bulk_modulus_gpa": 138.73, "shear_modulus_gpa": 68.955, "electronic_dielectric_constant": 5.394, "hse06_gap_between_levels_at_gamma_ev": 3.502, "failures": [], "structure_from_the_learned_potential": {"cubic_cell_side_angstrom": 10.922, "positions_angstrom": {"Hf": [[10.133, 4.087, 2.371], [10.462, 1.418, 9.861], [3.574, 8.865, 3.86], [3.072, 6.893, 9.417], [6.888, 2.22, 5.026], [9.216, 7.344, 2.871], [1.455, 3.844, 7.268], [6.554, 6.3, 8.792], [6.818, 1.742, 9.666], [10.821, 6.483, 8.424], [5.551, 1.116, 2.21], [9.531, 0.558, 6.483], [3.277, 10.129, 0.592], [1.784, 1.823, 1.261], [7.135, 4.107, 1.427], [0.45, 9.74, 3.422], [8.715, 4.305, 8.658], [9.231, 0.92, 2.536], [4.991, 3.851, 7.328], [4.482, 7.553, 6.289], [0.107, 9.311, 10.842], [4.152, 0.834, 6.038], [3.001, 1.645, 9.105], [1.17, 4.443, 10.512], [4.635, 4.069, 10.734], [1.18, 1.56, 4.345], [8.816, 6.581, 10.798], [9.768, 3.705, 5.509], [1.412, 6.996, 1.716], [0.738, 6.531, 5.291], [7.835, 9.624, 0.257], [8.55, 7.994, 6.887]], "La": [[3.538, 4.17, 3.864], [1.479, 9.523, 7.2], [7.022, 9.594, 4.185], [6.717, 5.679, 5.155], [5.294, 7.269, 1.371], [5.111, 9.693, 8.738]], "N": [[1.481, 0.273, 10.624], [6.972, 4.657, 7.521], [6.934, 10.71, 9.816], [3.202, 2.835, 7.356], [2.84, 3.12, 10.875], [8.682, 6.694, 8.543], [5.202, 4.9, 1.633], [3.194, 0.111, 7.692], [0.409, 0.624, 2.558], [4.636, 5.563, 9.268], [3.924, 8.477, 10.564], [10.356, 7.677, 1.141], [1.71, 5.414, 8.622], [10.206, 5.258, 10.071], [7.372, 4.921, 10.39], [8.727, 2.342, 9.341], [6.377, 7.657, 7.147], [10.687, 7.688, 6.683], [10.292, 4.771, 7.158], [8.602, 5.548, 1.976]], "O": [[2.446, 7.752, 5.361], [3.559, 1.003, 1.853], [0.379, 7.6, 3.59], [7.991, 3.933, 4.572], [3.374, 8.131, 7.838], [9.597, 0.01, 0.434], [0.09, 2.82, 0.561], [8.553, 2.306, 6.451], [0.941, 2.676, 8.981], [5.361, 3.594, 5.27], [6.285, 2.747, 3.014], [5.599, 0.675, 4.243], [1.811, 4.832, 5.461], [8.273, 9.948, 6.571], [6.083, 2.402, 0.519], [7.502, 8.209, 2.083], [1.599, 9.141, 1.608], [10.515, 0.165, 8.197], [1.735, 2.995, 2.944], [6.884, 7.763, 10.46], [0.35, 2.326, 6.103], [0.992, 8.152, 9.393], [8.689, 2.71, 1.732], [5.866, 1.603, 6.802], [5.262, 7.591, 4.282], [5.088, 2.734, 9.133], [8.337, 7.477, 4.892], [2.435, 6.068, 0.234], [9.265, 8.746, 10.055], [0.751, 5.105, 1.663], [3.084, 7.146, 2.806], [9.386, 9.603, 3.203], [0.048, 10.728, 5.291], [4.257, 0.399, 10.229], [2.262, 10.355, 4.249], [8.316, 0.786, 4.381], [3.084, 1.964, 4.787], [4.426, 5.594, 6.259], [4.624, 9.608, 2.258], [10.233, 2.57, 3.78], [4.526, 9.651, 5.607], [7.279, 0.048, 1.91], [10.312, 5.29, 4.166]]}}, "structure_relaxed_by_dft": {"cubic_cell_side_angstrom": 10.907, "positions_angstrom": {"Hf": [[10.104, 4.075, 2.322], [10.347, 1.443, 9.852], [3.643, 8.977, 3.855], [3.011, 6.967, 9.406], [6.955, 2.213, 4.891], [9.259, 7.276, 2.859], [1.414, 3.799, 7.27], [6.561, 6.412, 8.815], [6.645, 1.651, 9.444], [10.787, 6.451, 8.365], [5.553, 1.109, 2.149], [9.541, 0.601, 6.485], [3.28, 10.156, 0.558], [1.754, 1.834, 1.29], [7.104, 4.1, 1.346], [0.466, 9.694, 3.387], [8.619, 4.273, 8.613], [9.248, 0.914, 2.516], [4.846, 4.114, 7.506], [4.476, 7.553, 6.218], [0.126, 9.32, 10.785], [4.269, 1.032, 6.245], [2.934, 1.637, 9.147], [1.139, 4.441, 10.5], [4.522, 4.155, 10.757], [1.2, 1.52, 4.368], [8.832, 6.573, 10.788], [9.755, 3.706, 5.449], [1.47, 7.003, 1.677], [0.781, 6.496, 5.247], [7.859, 9.596, 0.327], [8.573, 7.997, 6.842]], "La": [[3.676, 3.968, 3.942], [1.515, 9.526, 7.118], [7.072, 9.584, 4.168], [6.75, 5.697, 5.144], [5.296, 7.302, 1.414], [5.184, 9.728, 8.628]], "N": [[1.508, 0.303, 10.595], [6.888, 4.69, 7.495], [6.861, 10.669, 9.978], [3.186, 2.816, 7.361], [2.776, 3.122, 10.875], [8.659, 6.713, 8.504], [5.189, 4.937, 1.657], [3.137, 0.139, 7.686], [0.427, 0.612, 2.552], [4.599, 5.615, 9.143], [3.906, 8.471, 10.562], [10.376, 7.659, 1.117], [1.69, 5.394, 8.605], [10.153, 5.224, 10.029], [7.319, 4.929, 10.342], [8.608, 2.301, 9.276], [6.378, 7.653, 7.08], [10.698, 7.665, 6.628], [10.251, 4.766, 7.105], [8.592, 5.528, 1.917]], "O": [[2.475, 7.723, 5.317], [3.557, 1.041, 1.842], [0.44, 7.556, 3.536], [7.97, 3.933, 4.448], [3.407, 8.117, 7.796], [9.611, 0.017, 0.439], [0.033, 2.819, 0.597], [8.497, 2.354, 6.396], [0.865, 2.692, 8.985], [5.336, 3.057, 5.719], [6.095, 2.812, 3.066], [5.674, 0.67, 4.29], [1.785, 4.757, 5.439], [8.312, 9.941, 6.532], [6.015, 2.395, 0.504], [7.537, 8.18, 2.077], [1.568, 9.151, 1.53], [10.5, 0.175, 8.208], [1.781, 2.985, 2.986], [6.879, 7.76, 10.44], [0.3, 2.294, 6.099], [1.019, 8.111, 9.357], [8.608, 2.692, 1.767], [5.921, 1.007, 7.515], [5.321, 7.647, 4.234], [4.971, 2.887, 9.187], [8.336, 7.44, 4.86], [2.533, 5.979, 0.231], [9.268, 8.723, 10.049], [0.736, 5.129, 1.637], [3.127, 7.307, 2.74], [9.402, 9.57, 3.188], [0.05, 10.709, 5.285], [4.271, 0.443, 10.182], [2.232, 10.34, 4.217], [8.392, 0.779, 4.392], [3.101, 1.876, 4.814], [4.474, 5.537, 5.959], [4.674, 9.719, 2.237], [10.254, 2.574, 3.742], [4.501, 9.645, 5.647], [7.313, 0.056, 1.974], [10.266, 5.319, 4.116]]}}, "run_times": ["melt and quench on the learned potential PET-MAD-S 1.6 (with VASP's single points, to correct its pressure), 6 runs (95 to 103 atoms): 4,774 to 10,873 s each on 4 vCPUs (AMD EPYC).", "r²SCAN+rVV10 relaxation in VASP, 6 runs (95 to 103 atoms): 472 to 3,443 s each on 16 vCPUs (AMD EPYC).", "r²SCAN response to a field in VASP, 4 runs (95 to 103 atoms): 1,804 to 2,807 s each on 16 vCPUs (AMD EPYC).", "r²SCAN+rVV10 force constants in VASP, 4 runs (95 to 103 atoms): 1,142 to 1,555 s each on 16 vCPUs (AMD EPYC).", "r²SCAN+rVV10 elastic constants in VASP, 6 runs (95 to 103 atoms): 1,685 to 6,091 s each on 16 vCPUs (AMD EPYC, Intel Xeon).", "HSE06 levels in VASP, 4 runs (95 to 103 atoms): 239 to 524 s each on 16 vCPUs (AMD EPYC).", "r²SCAN optical spectrum in VASP, 4 runs (95 to 103 atoms): 1,038 to 1,326 s each on 16 vCPUs (AMD EPYC)."]}